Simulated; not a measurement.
{"formula": "Bi2Mo2O9", "space_group": "P2_1/c", "property": "relaxed structure and ground state", "method": {"name": "PBE+D3", "program": "dft", "in_general": "The crystal is relaxed with density functional theory in a plane-wave PAW code, using PBE+D3, with spin. That is PBE, a GGA functional, with the D3(BJ) correction for dispersion forces. DFT starts from a learned potential's guess (PET-MAD or PET-OMat) where that lies near the starting structure, and from the starting structure too where the guess goes far. A few collinear magnetic orders are tried wherever a moment survives, and the relaxation keeps the starting symmetry unless such an order lowers it. All this is at 0 K, for perfectly ordered crystals, without zero-point energy, spin–orbit coupling or a Hubbard U.", "caveats": ["Spin–orbit coupling, which is left out, may narrow this gap. In our tests on 266 insulators with bismuth, pooled over methods from PBE and r²SCAN to hybrids and G₀W₀, it took 0.45 eV off the gap in the median, and up to 1.7."]}, "caution": "Some of these results are doubtful; see the notes after them.", "values": {"volume_Å3_per_atom": 14.89, "density_g_per_cm3": 6.47, "formation_energy_eV_per_atom": -1.773, "band_gap_eV": 2.67, "least_direct_gap_eV": 2.7, "magnetic_order": "none"}, "structure": {"cell": {"a": 11.899, "b": 10.851, "c": 16.863, "beta": 134.65}, "sites": [["Bi", "4e", 0.0033, 0.1235, 0.2446], ["Bi", "4e", 0.3381, 0.6236, 0.2525], ["Bi", "4e", 0.3456, 0.6223, 0.6025], ["Bi", "4e", 0.3561, 0.12, 0.5997], ["Mo", "4e", 0.0039, 0.6249, 0.9206], ["Mo", "4e", 0.0056, 0.628, 0.5882], ["Mo", "4e", 0.3287, 0.6234, 0.9177], ["Mo", "4e", 0.3363, 0.1308, 0.9192], ["O", "4e", 0.0839, 0.2409, 0.6815], ["O", "4e", 0.0844, 0.5056, 0.9005], ["O", "4e", 0.0944, 0.0068, 0.9075], ["O", "4e", 0.0967, 0.7447, 0.694], ["O", "4e", 0.1395, 0.2038, 0.0388], ["O", "4e", 0.1497, 0.0537, 0.5989], ["O", "4e", 0.1566, 0.5638, 0.6019], ["O", "4e", 0.1678, 0.6887, 0.0569], ["O", "4e", 0.2077, 0.5136, 0.8088], ["O", "4e", 0.2164, 0.2519, 0.8998], ["O", "4e", 0.2186, 0.7447, 0.9093], ["O", "4e", 0.2227, 0.01, 0.8194], ["O", "4e", 0.4322, 0.5462, 0.0449], ["O", "4e", 0.4445, 0.064, 0.0546], ["O", "4e", 0.454, 0.6937, 0.906], ["O", "4e", 0.456, 0.1877, 0.9018], ["O", "4e", 0.4696, 0.7373, 0.7526], ["O", "4e", 0.4746, 0.0056, 0.7483]], "relaxed_in": "PBE+D3", "starting_structure": "a measured one from the Crystallography Open Database", "before_relaxation": {"space_group": "P2_1/c", "cell": {"a": 11.899, "b": 10.813, "c": 16.86, "beta": 134.76}, "sites": [["Bi", "4e", 0.0027, 0.1232, 0.2441], ["Bi", "4e", 0.3408, 0.6228, 0.253], ["Bi", "4e", 0.345, 0.6229, 0.6033], ["Bi", "4e", 0.3566, 0.1209, 0.6002], ["Mo", "4e", 0.0053, 0.625, 0.9216], ["Mo", "4e", 0.0079, 0.6272, 0.5893], ["Mo", "4e", 0.3301, 0.623, 0.9173], ["Mo", "4e", 0.3365, 0.1321, 0.9209], ["O", "4e", 0.075, 0.241, 0.674], ["O", "4e", 0.079, 0.505, 0.899], ["O", "4e", 0.091, 0.006, 0.907], ["O", "4e", 0.098, 0.74, 0.694], ["O", "4e", 0.137, 0.2, 0.038], ["O", "4e", 0.143, 0.056, 0.595], ["O", "4e", 0.158, 0.563, 0.605], ["O", "4e", 0.168, 0.687, 0.056], ["O", "4e", 0.211, 0.512, 0.808], ["O", "4e", 0.214, 0.249, 0.899], ["O", "4e", 0.22, 0.743, 0.909], ["O", "4e", 0.227, 0.011, 0.823], ["O", "4e", 0.432, 0.546, 0.044], ["O", "4e", 0.436, 0.066, 0.053], ["O", "4e", 0.449, 0.692, 0.903], ["O", "4e", 0.453, 0.187, 0.903], ["O", "4e", 0.467, 0.739, 0.752], ["O", "4e", 0.472, 0.007, 0.745]]}}, "measured": ["The calculation began from the structure of COD 1529758 (Chen and Sleight, Journal of Solid State Chemistry, 1986)."], "notes_on_the_results": {"notes": ["Relaxed Bi₂Mo₂O₉: space group P2_1/c, 104 atoms in the primitive cell, 14.89 Å³ per atom, 6.47 g/cm³", "Neighbours: Bi1 has 8 O at 2.37 to 2.53 Å [BiO₈ square antiprism]. Bi2 and Bi3 have 8 O at 2.17 to 2.84 Å. Bi4 has 8 O at 2.20 to 2.89 Å. Mo1, Mo2, Mo3 and Mo4 have 4 O at 1.74 to 1.81 Å [MoO₄ tetrahedron, angles 106 to 117°]. O1, O7, O9, O13 and O16 have 1 Mo at 1.75 to 1.78 Å and 1 Bi at 2.33 to 2.52 Å (Mo–O–Bi 133 to 143°). O2, O3, O10, O11 and O14 have 1 Mo at 1.78 to 1.81 Å and 2 Bi (1 at 2.39 to 2.50 and 1 at 2.73 to 2.89 Å). O4, O6, O8, O12 and O15 have 1 Mo at 1.78 to 1.81 Å and 2 Bi at 2.46 to 2.74 Å. O5 has 1 Mo at 1.74 Å and 1 Bi at 2.76 Å (Mo–O–Bi 130°). O17 and O18 have 3 Bi at 2.17 to 2.22 Å. The shortest Bi–Bi distance is 3.57 Å, Bi–Mo 3.81 Å and Mo–Mo 3.86 Å.", "Formation energy: −1.773 eV per atom, from rhombohedral Bi (space group R-3m), bcc Mo (space group Im-3m) and O₂ molecules.", "D3's coefficients for Mo aren't steady in this crystal. As its lengths go from 85% to 102%, their change moves D3's energy by 43 meV per atom, by the program s-dftd3. In our tests of HSE06+D3, crystals in which it moved by over 8 meV per atom typically came out 2% larger in volume than in r²SCAN+rVV10, and others 3% smaller. So this cell and its energy may be false.", "Magnetism: no moments survive from a start with parallel spins.", "Band gap (PBE+D3): 2.67 eV, indirect, from the zone-boundary point k = (0, 0, 0.5) to a point near k = (0.04, 0, 0.12). At their nearest, the two edges' k-points lie 0.18 Å⁻¹ apart. The least direct gap is 2.70 eV, at a point near k = (0.1, 0, 0.19). Spin–orbit coupling, which is left out, may narrow this gap. In our tests on 266 insulators with bismuth, pooled over methods from PBE and r²SCAN to hybrids and G₀W₀, it took 0.45 eV off the gap in the median, and up to 1.7. Here k is in the reciprocal axes of the conventional cell."], "on_the_method": {"caveats": ["D3's coefficients for Mo aren't steady in this crystal. As its lengths go from 85% to 102%, their change moves D3's energy by 43 meV per atom, by the program s-dftd3. In our tests of HSE06+D3, crystals in which it moved by over 8 meV per atom typically came out 2% larger in volume than in r²SCAN+rVV10, and others 3% smaller. So this cell and its energy may be false.", "D3's coefficients change steeply with this crystal's size, which may have given it a false cell, energy, modulus or magnetic order."]}}, "run_times": {"this_calculation": ["The learned potential PET-MAD, first guess at the structure, which DFT may not use (104 atoms): 50 s on 4 vCPUs (AMD EPYC).", "PBE+D3 single point, 2 runs (104 atoms): 40 s (8 k-points, spin-polarised) and 59 s (36 k-points) on 16 vCPUs (AMD EPYC).", "PBE+D3 relaxation (104 atoms, 8 k-points, 7 steps): 41 s on 16 vCPUs (AMD EPYC).", "PBE+D3 single point with band energies, 3 runs (104 atoms, 8 k-points): from 83 s (bands at 45 k-points) to 1.8 min (bands at 43 k-points) on 16 vCPUs, summing to 4.8 min.", "s-dftd3, D3 dispersion energies at several volumes (104 atoms): 2 s on 4 vCPUs (AMD EPYC).", "Together these used 2.0 vCPU-hours."]}}